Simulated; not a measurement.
{"formula": "Sb2S3", "space_group": "P2_1/m", "property": "lattice thermal conductivity", "of": {"temperature_K": 300}, "method": {"name": "harmonic phonons by finite displacements in r²SCAN+rVV10", "program": "Our DFT code for the forces and phonopy 4.13 for the interpolation, with our own scripts for the force constants and sums", "known_error": "In our tests of r²SCAN, 11 of 136 crystals with a measured structure had an imaginary mode, and in 7 crystals whose lowest mode was at 20i to 73i cm⁻¹, VASP's lay within 9 cm⁻¹ of it."}, "notes": ["The values leave out spin–orbit coupling.", "The remaining notes are on the crystal's structure and ground state.", "Without spin–orbit coupling, a narrow gap in r²SCAN+rVV10 of a compound of Sb, Te, Hg or Tl can be too wide as well as too narrow."], "caution": "Some of these results are doubtful; see the notes after them.", "structure": {"cell": {"a": 7.884, "b": 3.828, "c": 8.368, "beta": 93.94}, "sites": [["Sb", "2e", 0.0416, 0.25, 0.199], ["Sb", "2e", 0.597, 0.25, 0.3232], ["S", "2e", 0.1519, 0.25, 0.6528], ["S", "2e", 0.6405, 0.25, 0.6173], ["S", "2e", 0.8145, 0.25, 0.975]], "relaxed_in": "r²SCAN+rVV10", "starting_structure": "a calculated one from the Alexandria database"}, "values": {"conductivity_W_per_m_K": null}, "ground_state": {"method": "r²SCAN+rVV10", "program": "our DFT code", "energy_above_hull_meV_per_atom": 56, "magnetic_order": "none"}, "notes_on_the_results": {"notes": ["No conductivity was calculated, since the Boltzmann equation needs every phonon to be real.", "There are imaginary modes at 8 of the 8 wavevectors that were calculated. The lowest calculated mode is 101i cm⁻¹ at Γ. It has 73% of its kinetic energy on S and 27% on Sb, and moves the atoms mostly along b. S moves furthest. So the crystal would distort at 0 K, unless zero-point motion prevents it. Heat can make such a structure stable, which harmonic phonons can't show.", "The remaining notes are on the crystal's structure and ground state.", "The crystal lies 56 meV per atom above another structure of this formula, one from the Materials Project in space group Pnma, whose strongest bonds, judged by their lengths, form chains."]}, "run_times": {"this_property": ["Our DFT code, r²SCAN+rVV10 single point (10 atoms, 96 k-points): 16 s on 4 vCPUs (AMD EPYC).", "Our DFT code, r²SCAN+rVV10 single point, 82 runs: from 7 s (10 atoms, 96 k-points) to 25 s (20 atoms, 48 k-points) on 16 vCPUs (AMD EPYC), summing to 20 min.", "Our DFT code, r²SCAN DFPT permittivity and Born charges with their ground state (10 atoms, 90 k-points, 432-point k-mesh for the density and further k-points of its own for the field's response): 63 s on 16 vCPUs (AMD EPYC).", "phonopy, phonon spectrum and thermal properties from given force constants (10 atoms): 2 s on 4 vCPUs (AMD EPYC).", "phonopy, phonon density of states from given force constants (10 atoms): 2 s on 4 vCPUs (AMD EPYC).", "Together these used 5.6 vCPU-hours."]}}